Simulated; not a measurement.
{"formula": "Ca2Fe6P5", "space_group": "I4/mmm", "property": "altermagnetism and spin splitting", "method": {"name": "r²SCAN", "program": "dft", "known_error": "Its classing of a given order agreed with a second analysis for all 137 antiferromagnets in our tests, so it is as sure as the calculated order and structure."}, "notes": ["In the calculated order, spins are parallel out to 2.64 Å, and opposed in half of the Fe1–Fe1 pairs at 2.67 Å and in half of the Fe2–Fe2 pairs at 2.67 Å. An element's sites are numbered as they come in the structure. The real crystal's pattern can be another.", "The remaining notes are on the crystal's structure and ground state.", "r²SCAN puts the magnetic metals Cr, Fe and Co too low in energy beside many of their compounds, so one that has been made can seem unstable, most of all where that element is among its competing phases.", "In square sheets of Fe in tetrahedra, r²SCAN gives moments that are too large, and often a gap. Real crystals with such sheets are mostly metals, with smaller moments or, as in FeSe and LiFeAs, no magnetic order.", "r²SCAN can give a metal moments that are too large, or that the real one lacks, and can choose the wrong order."], "caution": "The crystal's structure or ground state is in some doubt; see the notes after the results.", "values": {"is_altermagnet": false, "largest_spin_moment_within_a_sphere_μB": 2.36}, "structure": {"cell": {"a": 3.776, "c": 28.038}, "sites": [["Ca", "4e", 0, 0, 0.1494], ["Fe", "4d", 0, 0.5, 0.25], ["Fe", "8g", 0, 0.5, 0.0472], ["P", "2a", 0, 0, 0], ["P", "4e", 0, 0, 0.2942], ["P", "4e", 0, 0, 0.4068]], "relaxed_in": "r²SCAN", "starting_structure": "a calculated one from the Open Quantum Materials Database"}, "ground_state": {"method": "r²SCAN", "program": "dft", "energy_above_hull_meV_per_atom": 44, "magnetic_order": "antiferromagnetic"}, "notes_on_the_results": {"notes": ["It isn't an altermagnet, since a translation takes one spin's atoms to the other's, which makes the two spins' bands the same at every k-point. None of the orders that were searched is one.", "The remaining notes are on the crystal's structure and ground state.", "In its magnetic order, a distortion strains the crystal by up to 2.1%, which is averaged out in the structure that is given."]}}